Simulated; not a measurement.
{"material": "amorphous SiO₂/largely crystalline HfO₂ with an oxide layer of 75% Li and 25% Mo", "family": "dipole layers between amorphous silica and largely crystalline hafnia", "design": {"dopant": "Mo", "codopant": "Li", "share": 75}, "added_cations_1e14_per_cm2": {"Li": 5.44, "Mo": 1.81}, "method": "Learned potentials made this structure. NEP89 quenched the two films, and PET-MAD relaxed them, and then, with every mass set to 25 u, melted the middle of the stack at 5000 K, held it at 3200 K for 4.5 ps, cooled it to 1400 K in 9 ps and then to 100 K, and relaxed it. r²SCAN at 500 eV (PAW, Γ point, dipole correction) then relaxed it for up to 12 steps, towards 0.12 eV/Å. Atoms tagged 0 stayed where the potentials put them, and those tagged 2 moved as one body. The undoped stacks' and crystalline oxides' values were calculated beforehand in the DFT code, with the same PAW files. A threshold shift is the vacuum step of a blank, which is the same stack with a layer of HfO₂, less this stack's.", "check_against_measurements": "This method missed its check: for six elements, differences between mean shifts were 0.32 V off, where 0.25 was allowed and predicting no change gives 0.44. That supports a large change's direction, and not its size. The other quantities are unchecked. No measured shift was compared for Li. No measured shift was compared for Mo.", "limits": "There is no silicon channel, gate metal or fixed charge, and the layer was put at the interface by hand. The potentials have no explicit long-range electrostatics. PET-MAD's energies favour large dipoles more than r²SCAN's do, so it probably exaggerates differences between layers. The slab's free faces can set its gap. The melt's height is fixed by an assumed volume for each oxide, which the added thickness mostly repeats.", "note": "This is one small glass. Its step scatters from glass to glass by 0.6 to 1.2 V, depending on the layer, so only the mean of many is a prediction. A state's shares are as the DFT code divides it among the atoms, and another division would give other shares.", "zero_of_the_shifts": "The blank only adds HfO₂ to HfO₂, which should shift nothing, yet its vacuum step lies 0.26 ± 0.05 V from that of the stack with no layer, for an unknown cause. So the zero of these shifts is unsure by about that much, and those from the blank were mostly more negative than the measured ones.", "threshold_shift_of_all_cells_V": {"mean": -0.818, "standard_error": 0.082, "cells": 128, "mean_from_the_stack_with_no_layer": -0.553}, "r2SCAN": {"vacuum_step_hafnia_less_silica_eV": 1.01, "slab_gap_eV": 2.488, "highest_filled_state_shares": {"O": 0.95, "Si": 0.0, "Hf": 0.05, "Li": 0.0, "Mo": 0.0}, "lowest_empty_state_shares": {"O": 0.39, "Si": 0.0, "Hf": 0.07, "Li": 0.0, "Mo": 0.54}, "threshold_shift_V": -1.894, "largest_force_left_eV_per_angstrom": 0.229, "dopants": {"Li": {"effective_coordination_number": 3.04, "oxygen_bond_angstrom": 1.939, "share_of_its_oxygens_on_Si": 0.47, "share_of_its_oxygens_on_Hf": 0.58}, "Mo": {"effective_coordination_number": 3.92, "oxygen_bond_angstrom": 1.762, "share_of_its_oxygens_on_Si": 0.0, "share_of_its_oxygens_on_Hf": 0.75}}, "Si_O_Si_bridges": 45, "oxygens_on_one_Si": 6, "O_O_bonds": 0}, "structure_from_the_learned_potentials": {"cell_angstrom": [10.5, 10.5, 28.0], "elements": "O Si O O O O Si O O O Si O O Si O O Si Si Si O O Si O O O Si Si O Si O O O Si O O Si Si O O Si O Si O Si O O O O Si Si O O Si O O Si O O Si O O O O O O O Si O O O Si O O O Hf O O O O O Hf O O Hf O O Hf O O O Hf O O O Hf O O O Hf O Hf O O O O O O O O O O O Hf O O Hf Hf Hf O O Hf O O Hf Hf Hf Hf Hf Hf Hf O O O Hf Hf Hf O O O O O O Hf O Li Mo O O Li Li Mo O Li Li O Li O O O O O", "tags": "01001000101100110111010010110011010010011000100000010010000101110110111111221222111211221221211221211122211212222211212222212122211111112111121211111111111111111", "positions_angstrom": [[7.891, 5.193, 6.282], [9.353, 1.867, 10.51], [6.822, 0.282, 8.012], [1.609, 0.13, 7.963], [1.962, 1.575, 10.202], [0.536, 1.276, 5.841], [8.693, 3.921, 6.946], [8.406, 7.182, 7.984], [5.996, 10.118, 12.318], [0.491, 7.145, 7.876], [8.954, 4.676, 10.039], [7.842, 1.766, 9.862], [2.058, 3.404, 5.332], [9.74, 7.282, 8.922], [9.844, 6.021, 9.989], [7.153, 9.21, 9.921], [4.563, 2.6, 8.221], [4.6, 10.21, 11.609], [3.593, 5.104, 11.496], [7.429, 4.843, 10.534], [5.439, 8.671, 7.715], [9.813, 10.255, 12.956], [3.94, 5.146, 5.194], [1.858, 6.798, 5.603], [3.257, 5.37, 9.937], [4.308, 0.776, 5.892], [6.335, 6.011, 10.779], [3.378, 9.259, 12.224], [6.03, 9.64, 8.866], [7.02, 7.79, 5.809], [2.775, 0.17, 14.464], [3.971, 1.197, 11.839], [7.302, 1.797, 8.278], [9.526, 8.457, 10.014], [4.41, 7.724, 5.448], [0.564, 7.515, 6.28], [8.154, 8.507, 10.973], [9.622, 7.086, 5.652], [4.414, 2.258, 5.144], [3.22, 2.284, 10.961], [9.445, 0.988, 11.859], [1.221, 1.483, 8.765], [6.127, 2.892, 8.319], [3.434, 6.524, 5.93], [5.19, 5.375, 11.763], [3.928, 3.719, 7.266], [5.436, 10.142, 5.535], [4.317, 1.161, 7.484], [8.194, 6.815, 6.403], [3.628, 3.622, 5.677], [8.135, 2.38, 6.994], [2.785, 6.166, 12.409], [0.884, 2.815, 6.262], [3.536, 6.479, 7.539], [10.188, 1.334, 9.218], [1.424, 10.497, 6.341], [8.848, 4.271, 8.507], [2.868, 0.084, 5.604], [5.616, 8.594, 6.099], [9.68, 3.436, 10.806], [0.703, 9.109, 6.022], [7.302, 7.183, 11.405], [3.01, 3.618, 11.841], [4.786, 10.101, 9.9], [10.112, 3.799, 6.173], [4.129, 2.715, 9.725], [3.866, 6.649, 9.109], [1.507, 2.741, 7.778], [5.504, 6.557, 9.478], [0.87, 9.854, 12.632], [2.264, 9.558, 13.468], [3.144, 7.949, 9.644], [1.166, 0.791, 16.827], [8.036, 3.862, 18.28], [10.046, 0.683, 21.327], [8.299, 10.067, 21.04], [5.045, 9.028, 17.101], [6.547, 9.745, 22.852], [8.298, 7.344, 20.848], [8.294, 2.094, 20.841], [6.594, 4.989, 17.551], [4.371, 1.101, 16.92], [3.148, 5.175, 15.399], [4.796, 8.598, 22.429], [6.704, 8.796, 18.948], [6.582, 2.511, 13.147], [1.295, 8.599, 22.433], [1.295, 4.821, 21.043], [2.576, 3.033, 17.402], [4.796, 10.068, 21.037], [8.295, 3.345, 22.427], [4.255, 2.585, 14.633], [8.296, 4.819, 21.04], [2.044, 8.188, 14.293], [8.364, 7.688, 18.552], [3.047, 2.052, 22.796], [3.05, 7.304, 22.805], [1.37, 2.628, 14.422], [6.546, 5.932, 21.331], [10.296, 8.627, 18.068], [9.747, 10.286, 16.759], [9.605, 10.414, 14.542], [4.794, 4.82, 21.041], [6.543, 7.304, 22.8], [6.545, 2.053, 22.794], [2.946, 8.505, 18.567], [2.988, 0.969, 19.237], [4.792, 7.345, 20.845], [6.602, 3.671, 15.795], [4.794, 2.094, 20.84], [10.042, 2.051, 22.799], [1.295, 10.069, 21.04], [3.045, 0.683, 21.325], [1.292, 7.347, 20.85], [8.127, 8.974, 16.841], [4.619, 2.029, 18.69], [8.297, 8.597, 22.431], [2.084, 6.241, 14.264], [3.044, 9.745, 22.853], [1.292, 2.096, 20.843], [4.794, 3.345, 22.426], [10.048, 9.744, 22.856], [10.043, 7.302, 22.809], [9.746, 4.811, 17.837], [10.045, 5.935, 21.334], [1.167, 1.832, 18.713], [1.294, 3.347, 22.429], [6.548, 0.682, 21.325], [3.044, 5.935, 21.333], [6.6, 10.232, 17.367], [10.126, 0.72, 19.144], [8.358, 0.997, 17.162], [6.297, 0.992, 18.996], [4.886, 7.694, 18.619], [1.33, 7.404, 18.718], [3.199, 5.012, 17.422], [6.545, 4.493, 22.854], [9.836, 3.738, 16.078], [9.96, 6.297, 19.233], [4.933, 3.902, 18.174], [3.03, 6.018, 19.197], [10.045, 4.492, 22.856], [2.75, 1.684, 15.768], [3.044, 4.493, 22.856], [6.932, 1.236, 11.847], [10.423, 3.664, 14.43], [9.176, 3.052, 13.486], [6.566, 6.236, 19.179], [3.099, 9.59, 8.974], [8.394, 2.04, 18.865], [6.01, 2.34, 14.762], [1.262, 5.961, 17.243], [6.848, 9.798, 13.935], [3.447, 9.912, 17.517], [6.453, 0.656, 15.264], [2.5, 7.79, 11.315], [0.262, 3.535, 18.829], [4.868, 6.255, 17.187], [0.322, 5.385, 13.926], [8.246, 6.228, 17.15], [8.689, 9.16, 12.368]]}, "structure_after_r2SCAN": {"cell_angstrom": [10.5, 10.5, 28.0], "elements": "O Si O O O O Si O O O Si O O Si O O Si Si Si O O Si O O O Si Si O Si O O O Si O O Si Si O O Si O Si O Si O O O O Si Si O O Si O O Si O O Si O O O O O O O Si O O O Si O O O Hf O O O O O Hf O O Hf O O Hf O O O Hf O O O Hf O O O Hf O Hf O O O O O O O O O O O Hf O O Hf Hf Hf O O Hf O O Hf Hf Hf Hf Hf Hf Hf O O O Hf Hf Hf O O O O O O Hf O Li Mo O O Li Li Mo O Li Li O Li O O O O O", "tags": "01001000101100110111010010110011010010011000100000010010000101110110111111221222111211221221211221211122211212222211212222212122211111112111121211111111111111111", "positions_angstrom": [[7.891, 5.193, 6.282], [9.357, 1.907, 10.424], [6.822, 0.282, 8.012], [1.609, 0.13, 7.963], [1.909, 1.602, 10.211], [0.536, 1.276, 5.841], [8.693, 3.921, 6.946], [8.406, 7.182, 7.984], [6.028, 10.126, 12.215], [0.491, 7.145, 7.876], [8.924, 4.698, 10.038], [7.84, 1.804, 9.834], [2.058, 3.404, 5.332], [9.74, 7.282, 8.922], [9.826, 6.028, 9.983], [7.164, 9.181, 9.872], [4.563, 2.6, 8.221], [4.604, 10.229, 11.572], [3.475, 5.18, 11.537], [7.399, 4.85, 10.532], [5.439, 8.671, 7.715], [9.799, 10.295, 12.808], [3.94, 5.146, 5.194], [1.858, 6.798, 5.603], [3.217, 5.39, 9.938], [4.308, 0.776, 5.892], [6.281, 6.006, 10.794], [3.378, 9.283, 12.167], [6.03, 9.64, 8.866], [7.02, 7.79, 5.809], [2.644, 0.218, 14.372], [3.913, 1.184, 11.797], [7.302, 1.797, 8.278], [9.522, 8.464, 9.992], [4.41, 7.724, 5.448], [0.564, 7.515, 6.28], [8.136, 8.484, 10.943], [9.622, 7.086, 5.652], [4.414, 2.258, 5.144], [3.188, 2.314, 10.956], [9.437, 0.995, 11.723], [1.221, 1.483, 8.765], [6.127, 2.892, 8.319], [3.434, 6.524, 5.93], [5.095, 5.465, 11.778], [3.928, 3.719, 7.266], [5.436, 10.142, 5.535], [4.317, 1.161, 7.484], [8.194, 6.815, 6.403], [3.628, 3.622, 5.677], [8.135, 2.38, 6.994], [2.602, 6.216, 12.391], [0.884, 2.815, 6.262], [3.536, 6.479, 7.539], [10.16, 1.367, 9.12], [1.424, 10.497, 6.341], [8.848, 4.271, 8.507], [2.868, 0.084, 5.604], [5.616, 8.594, 6.099], [9.708, 3.461, 10.764], [0.703, 9.109, 6.022], [7.272, 7.18, 11.383], [2.954, 3.652, 11.79], [4.787, 10.121, 9.863], [10.112, 3.799, 6.173], [4.091, 2.697, 9.702], [3.85, 6.646, 9.118], [1.507, 2.741, 7.778], [5.489, 6.532, 9.457], [0.844, 9.885, 12.482], [2.217, 9.584, 13.349], [3.148, 7.966, 9.628], [0.8, 1.249, 16.262], [7.645, 4.17, 17.661], [9.642, 1.057, 20.693], [7.895, 10.441, 20.406], [4.858, 9.174, 16.289], [6.143, 10.119, 22.218], [7.894, 7.717, 20.214], [7.89, 2.467, 20.207], [6.214, 5.324, 16.854], [4.177, 1.3, 16.368], [2.623, 4.874, 14.934], [4.392, 8.971, 21.795], [6.273, 9.165, 18.348], [6.22, 2.779, 12.452], [0.891, 8.973, 21.799], [0.891, 5.194, 20.409], [2.448, 3.198, 16.975], [4.392, 10.442, 20.404], [7.891, 3.718, 21.793], [4.016, 2.756, 14.091], [7.892, 5.192, 20.407], [1.963, 8.233, 14.157], [7.948, 8.021, 17.936], [2.643, 2.426, 22.162], [2.646, 7.677, 22.171], [1.01, 2.594, 13.756], [6.142, 6.306, 20.698], [9.914, 8.982, 17.607], [9.42, 10.711, 16.479], [9.48, 10.586, 14.325], [4.39, 5.194, 20.407], [6.139, 7.678, 22.166], [6.141, 2.426, 22.16], [2.616, 8.843, 17.753], [2.6, 1.282, 18.654], [4.388, 7.718, 20.211], [6.301, 4.072, 15.107], [4.39, 2.467, 20.207], [9.638, 2.425, 22.166], [0.891, 10.442, 20.406], [2.641, 1.057, 20.692], [0.888, 7.72, 20.216], [7.782, 9.351, 16.304], [4.229, 2.326, 18.103], [7.893, 8.97, 21.797], [1.578, 6.306, 14.237], [2.64, 10.119, 22.219], [0.888, 2.47, 20.209], [4.39, 3.718, 21.792], [9.644, 10.117, 22.222], [9.639, 7.675, 22.175], [9.298, 5.09, 17.243], [9.641, 6.308, 20.7], [0.854, 2.224, 18.128], [0.89, 3.72, 21.795], [6.144, 1.055, 20.691], [2.64, 6.308, 20.699], [6.199, 10.628, 16.782], [9.744, 1.117, 18.459], [7.897, 1.368, 16.616], [5.939, 1.337, 18.447], [4.544, 8.046, 17.916], [1.005, 7.778, 18.054], [2.9, 5.228, 16.926], [6.141, 4.866, 22.22], [9.788, 3.997, 15.557], [9.61, 6.61, 18.547], [4.656, 4.217, 17.612], [2.547, 6.332, 18.567], [9.641, 4.866, 22.223], [2.465, 2.035, 15.252], [2.64, 4.866, 22.222], [6.983, 1.226, 11.754], [10.112, 3.711, 13.865], [8.675, 3.081, 13.229], [6.182, 6.61, 18.474], [3.088, 9.618, 9.02], [7.814, 2.345, 18.276], [5.78, 2.657, 14.113], [1.077, 6.52, 16.325], [6.989, 9.814, 13.868], [3.194, 9.918, 16.201], [6.261, 1.019, 14.648], [2.499, 7.784, 11.317], [0.177, 4.052, 18.082], [4.43, 6.496, 16.507], [0.004, 5.413, 13.306], [7.889, 6.54, 16.491], [8.682, 9.165, 12.305]]}, "run_times": ["melt and quench of 2 cells with the learned potential PET-MAD, 64 runs (161 atoms): 2,026 to 5,312 s each on 4 vCPUs (AMD EPYC, Intel Xeon).", "r²SCAN relaxation, 128 runs (161 atoms): 101 to 1,311 s each on 16 vCPUs (AMD EPYC, Intel Xeon).", "HSE06 single point, 4 runs (161 atoms): 416 to 1,036 s each on 16 vCPUs (AMD EPYC, Intel Xeon)."]}